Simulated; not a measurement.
{"formula": "Cs2TlFeO4", "space_group": "I-4", "property": "band gap", "method": {"name": "HSE06, without phonons or spin–orbit coupling, but for the values that name the coupling", "program": "dft", "known_error": "In our tests on 44 magnetic insulators of 3d metals, HSE06 missed the measured gap, mostly an edge of absorption, by 0.7 eV on average, and was usually too wide."}, "notes": ["Whether the gap is direct is judged in the zone of the magnetic cell, which is twice as large as the crystal's primitive cell and folds its bands.", "Excitations within a partly filled d shell can absorb light far below this gap.", "That is with the moments along c, and is only an estimate, since a magnet's band edges may be other states in the two methods.", "The remaining notes are on the crystal's structure and ground state.", "r²SCAN+U can choose the wrong magnetic order, or give one to a crystal that really has none."], "structure": {"cell": {"a": 6.295, "c": 8.206}, "sites": [["Cs", "2a", 0, 0, 0], ["Cs", "2c", 0, 0.5, 0.25], ["Tl", "2b", 0, 0, 0.5], ["Fe", "2d", 0, 0.5, 0.75], ["O", "8g", 0.117, 0.2736, 0.6299]], "relaxed_in": "r²SCAN+U (U = 2.5 eV on Fe)", "starting_structure": "a calculated one from the Alexandria database"}, "values": {"band_gap_eV": 2.8, "gap_type": "indirect", "least_direct_gap_eV": 2.9, "band_gap_with_spin_orbit_eV": 2.81, "sizes_of_the_largest_moments_within_atomic_spheres_μB": {"Fe": 3.78, "O": 0.13}}, "ground_state": {"method": "r²SCAN+U", "program": "dft", "energy_above_hull_meV_per_atom": 35, "band_gap_eV": 1.85, "band_gap_with_spin_orbit_eV": 1.86, "magnetic_order": "antiferromagnetic"}, "notes_on_the_results": {"notes": ["The gap with spin–orbit coupling is HSE06's, plus the 0.01 eV that the coupling adds to the gap in r²SCAN+U on this structure."]}, "run_times": {"this_property": ["HSE06 single point with band energies (16 atoms, 32 k-points, bands at 1 k-point, spin-polarised): 34 s on 16 vCPUs (Intel Xeon)."]}}